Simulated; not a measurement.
{"formula": "NbIr", "space_group": "P4/mmm", "property": "relaxed structure and ground state", "method": {"name": "r²SCAN+rVV10", "program": "dft", "spin_orbit_shift_from": {"band gap": "r²SCAN+rVV10+SOC", "formation energy": "r²SCAN+rVV10+SOC"}, "in_general": "The crystal is relaxed with density functional theory in a plane-wave PAW code, using r²SCAN+rVV10, with spin. That is r²SCAN, a meta-GGA functional, with the nonlocal rVV10 term for dispersion forces. DFT starts from a learned potential's guess (PET-MAD or PET-OMat) where that lies near the starting structure, and from the starting structure too where the guess goes far. A few collinear magnetic orders are tried wherever a moment survives, and the relaxation keeps the starting symmetry unless such an order lowers it. All this is at 0 K, for perfectly ordered crystals, without zero-point energy, spin–orbit coupling or a Hubbard U."}, "values": {"volume_Å3_per_atom": 15.71, "density_g_per_cm3": 15.07, "formation_energy_eV_per_atom": -0.581, "cohesive_energy_eV_per_atom": 7.77, "band_gap_eV": 0.0, "formation_energy_with_spin_orbit_eV_per_atom": -0.578, "band_gap_with_spin_orbit_eV": 0.0, "magnetic_order": "none"}, "structure": {"cell": {"a": 2.853, "c": 3.86}, "sites": [["Nb", "1a", 0, 0, 0], ["Ir", "1d", 0.5, 0.5, 0.5]], "relaxed_in": "r²SCAN+rVV10", "starting_structure": "a measured one from the Crystallography Open Database", "before_relaxation": {"space_group": "P4/mmm", "cell": {"a": 2.848, "c": 3.863}, "sites": [["Nb", "1a", 0, 0, 0], ["Ir", "1d", 0.5, 0.5, 0.5]]}}, "measured": ["Measured at an unlisted temperature: a = 2.848 Å and c = 3.863 Å (Giessen and Grant, Acta Crystallographica, 1964; COD 2310164). The relaxed volume is 0.3% larger."], "notes_on_the_results": {"notes": ["Relaxed NbIr: space group P4/mmm, 2 atoms in the primitive cell, 15.71 Å³ per atom, 15.07 g/cm³", "Neighbours: Nb has 8 Ir at 2.79 Å and 4 Nb at 2.85 Å [cuboctahedron]. Ir has 8 Nb at 2.79 Å and 4 Ir at 2.85 Å [cuboctahedron].", "Formation energy: −0.581 eV per atom, from bcc Nb (space group Im-3m) and fcc Ir (space group Fm-3m).", "Magnetism: no moments. No lower state came from starting with parallel or opposed spins. The first, coarse run had moments, which died in the relaxation.", "Band gap (r²SCAN+rVV10): none, so it is a metal. The density of states at the Fermi level, averaged over about 0.1 eV, is 0.74 per eV per atom.", "In r²SCAN+rVV10 it is a metal with spin–orbit coupling and without it. The coupling raises the density of states at the Fermi level by 0.02 per eV per atom, to 0.76.", "In r²SCAN+rVV10 the coupling raises the formation energy by 0.003 eV per atom, to −0.578."]}, "run_times": {"this_calculation": ["r²SCAN+rVV10 single point, 10 runs: from 4 s (2 atoms, 256 k-points, spin-polarised) to 16 s (4 atoms, 864 k-points, spin-polarised, light settings) on 4 vCPUs (Intel Xeon), summing to 93 s.", "r²SCAN+rVV10 relaxation, 2 runs (2 atoms, 2,592 k-points, spin-polarised, 6 steps): 13 to 14 s each on 4 vCPUs (Intel Xeon).", "r²SCAN+rVV10 relaxation (2 atoms, 6,760 k-points, 5 steps): 6 s on 16 vCPUs (AMD EPYC).", "r²SCAN+rVV10 single point with band energies (2 atoms, 1,372 k-points, bands at 531 k-points): 11 s on 4 vCPUs (Intel Xeon).", "r²SCAN+rVV10 single point with density of states (2 atoms, 4,608 k-points): 10 s on 4 vCPUs (Intel Xeon).", "r²SCAN+rVV10+SOC single point with density of states (2 atoms, 4,608 k-points): 5 s on 16 vCPUs (AMD EPYC).", "Together these used 12 vCPU-minutes."]}}